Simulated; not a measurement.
{"formula": "Ca2Ir2Ga3", "space_group": "C2/m", "property": "Bader charges", "method": {"name": "r²SCAN, with Bader's analysis of the density", "program": "our DFT code", "known_error": "In our tests on over 100 crystals, our DFT code's and VASP's mean charges of an element differed by 0.01 e in the median, and by about 0.3 e at most, in perchlorates, where our DFT code's match a calculation with all the electrons."}, "notes": ["Sites are numbered by element in the order of the structure's list, and are given only where an element's atoms differ by 0.05 e or more.", "A Bader charge is not an oxidation state: in a salt it's usually smaller, and in an alloy it also counts how the atoms share the space.", "Our own script averages the atoms' charges, and gives any maximum of the density on a bond between two like atoms of a non-metal or metalloid to those atoms.", "Electrons between the atoms, as in an electride, count as an atom's unless the density has a maximum there.", "The values leave out spin–orbit coupling."], "values": {"mean_charges_e": {"Ca": 1.38, "Ir": -1.56, "Ga": 0.12}, "charges_of_unlike_sites_e": {"Ga1": 0.27, "Ga2": 0.05}, "mean_basin_volumes_Å3": {"Ca": 14.0, "Ir": 27.0, "Ga": 18.2}}, "structure": {"cell": {"a": 10.509, "b": 4.005, "c": 7.249, "beta": 116.36}, "sites": [["Ca", "4i", 0.3549, 0, 0.2308], ["Ir", "4i", 0.3747, 0, 0.7936], ["Ga", "2a", 0, 0, 0], ["Ga", "4i", 0.1489, 0, 0.4465]], "relaxed_in": "r²SCAN", "starting_structure": "a calculated one from the Alexandria database"}, "ground_state": {"method": "r²SCAN", "program": "our DFT code", "energy_above_hull_meV_per_atom": 12, "magnetic_order": "none"}, "run_times": {"this_property": ["Our DFT code, r²SCAN single point with Bader charges (7 atoms, 672 k-points): 12 s on 16 vCPUs (AMD EPYC)."]}}